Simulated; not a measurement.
{"formula": "AgMnSnS4", "space_group": "Imma", "property": "Mössbauer parameters", "of": {"nucleus": "119Sn"}, "method": {"name": "r²SCAN", "program": "dft", "known_error": "In our tests its isomer shifts missed 27 measured ones by 0.12 mm/s on average, and its splittings were typically a quarter off, and too large for tin(II)."}, "notes": ["The parameters are for atoms at rest. Velocities are for the γ ray of 23.87 keV. The splitting has the sign of eQVzz, for the excited level's tabulated quadrupole moment Q of −132 mb (Stone, IAEA, INDC(NDS)-0833, 2021).", "The hyperfine field rests on the calculated magnetic order, leaves out its orbital and dipolar parts, and isn't given as a value. At Sb in Pd₂MnSb it was 15% too large (Phys. Rev. C 13, OSTI 7362589).", "The isomer shift is against CaSnO₃ or SnO₂, from the density at the nucleus by a straight line that is fitted to the measured shifts of 27 sites. How well it ranks similar crystals hasn't been tested.", "Spin–orbit coupling is left out, which can move the gradients at and beside Sn. In our tests it moved some heavy elements' by next to nothing, and Bi's in Bi₂Se₃ by over half.", "The gradients are those of the magnetic state, whose order, uneven filling of the orbitals or slight distortion can give a site a gradient or an asymmetry that the structure's symmetry forbids.", "The remaining notes are on the crystal's structure and ground state.", "r²SCAN can choose the wrong magnetic order, or give one to a crystal that really has none."], "caution": "The crystal's structure or ground state is in some doubt; see the notes after the results.", "values": {"sites": {"Sn": {"isomer_shift_mm_per_s": 1.2, "quadrupole_splitting_mm_per_s": -0.61, "Vzz_1e21_V_per_m2": 7.17, "asymmetry": 0.34, "Vzz_axis": "at 87° to its shortest bond (to S)", "contact_hyperfine_field_T": null}}}, "structure": {"cell": {"a": 7.153, "b": 7.399, "c": 11.099}, "sites": [["Ag", "4e", 0, 0.25, 0.6473], ["Mn", "4c", 0.25, 0.25, 0.25], ["Sn", "4a", 0, 0, 0], ["S", "8h", 0, 0.0335, 0.2354], ["S", "8i", 0.244, 0.25, 0.0084]], "relaxed_in": "r²SCAN", "starting_structure": "a calculated one from the Alexandria database"}, "ground_state": {"method": "r²SCAN", "program": "dft", "energy_above_hull_meV_per_atom": 0, "magnetic_order": "antiferromagnetic"}, "notes_on_the_results": {"notes": ["At Sn the calculation gives a contact hyperfine field of zero.", "By Löwdin's projections, Sn's valence shell holds 1.19 s and 1.97 p electrons, of which the p orbital along the axis of Vzz holds 0.64 electrons, and the two across it 0.66 each on average. These counts move charge from anions to cations, so they compare only between sites with like neighbours, and to about 0.03 electron. In our tests an imbalance of under 0.2 electron followed the gradient poorly. In a few test crystals an s electron was worth about +3.6 mm/s of shift, and a p electron −0.4.", "The remaining notes are on the crystal's structure and ground state.", "Calculated moments can open a gap as narrow as this crystal's in one that is really a metal, as r²SCAN's do in TaSe₂, though a real gap may also be wider."]}, "run_times": {"this_property": ["r²SCAN single point with electric field gradients (14 atoms, 128 k-points, spin-polarised): 25 s on 16 vCPUs (AMD EPYC).", "r²SCAN single point (14 atoms, 128 k-points, spin-polarised): 29 s on 16 vCPUs (AMD EPYC).", "Together these used 14 vCPU-minutes."]}}